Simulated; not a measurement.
{"formula": "SrAl", "space_group": "R-3m", "property": "Bader charges", "method": {"name": "r²SCAN+rVV10, with Bader's analysis of the density", "program": "our DFT code", "known_error": "In our tests on over 100 crystals, our DFT code's and VASP's mean charges of an element differed by 0.01 e in the median, and by about 0.3 e at most, in perchlorates, where our DFT code's match a calculation with all the electrons."}, "notes": ["A Bader charge is not an oxidation state: in a salt it's usually smaller, and in an alloy it also counts how the atoms share the space.", "Our own script averages the atoms' charges, and gives any maximum of the density on a bond between two like atoms of a non-metal or metalloid to those atoms.", "Electrons between the atoms, as in an electride, count as an atom's unless the density has a maximum there."], "values": {"mean_charges_e": {"Sr": 0.92, "Al": -0.92}, "mean_basin_volumes_Å3": {"Sr": 39.1, "Al": 34.4}}, "structure": {"cell": {"a": 4.495, "c": 25.21}, "sites": [["Sr", "6c", 0, 0, 0.0903], ["Al", "6c", 0, 0, 0.3328]], "relaxed_in": "r²SCAN+rVV10", "starting_structure": "a calculated one from the Alexandria database"}, "ground_state": {"method": "r²SCAN+rVV10", "program": "our DFT code", "energy_above_hull_meV_per_atom": 32, "magnetic_order": "none"}, "notes_on_the_results": {"notes": ["The remaining notes are on the crystal's structure and ground state.", "Another structure of this formula, one built by analogy with a form of EuAl, in space group Pmmn, lies 21 meV per atom below the crystal."]}, "run_times": {"this_property": ["Our DFT code, r²SCAN+rVV10 single point with Bader charges (4 atoms, 1,728 k-points): 21 s on 4 vCPUs (AMD EPYC)."]}}